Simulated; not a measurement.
{"title": "the first reaction of F₂ near the C–C back bond of (*C)₂(*CH)CH, on diamond(100)-(2×1), with one H on each dimer atom", "sort": "an etchant's first reaction at a bond", "process": "chemical etching, by neutral molecules or atoms in a vacuum, with no ions, light or solvent", "equation": "the surface + F₂(g) → 2 F (near the surface, with no covalent bond to it), with none of the surface's bonds parted, where those two aren't free atoms, but lie 2.0 Å apart as the molecule's anion", "notation": "A star marks an atom that is bound to the rest of the solid, a dot a dangling bond, and (g) one molecule or atom in the gas.", "surface": "diamond(100)-(2×1), with one H on each dimer atom.", "molecules": ["F₂, fluorine"], "method": {"slab": "The slab was cut from the bulk crystal, with 8 atomic layers and a back of H-ended dimers. The lowest 3 layers and their H are held. For this record DFT relaxed all but the 64 held atoms of the slab's 160 (C₁₂₈H₃₂), in a periodic cell of 10.06 by 10.06 Å at 90° (1.01 nm²) that is 25 Å high.", "dft": "Plane-wave PAW DFT, with a cutoff of 570 eV (around which the plane waves fade out), a 2×2 mesh of k-points shifted from Γ by 0.5 and 0.5 of a step, Gaussian smearing of 0.01 eV and a dipole correction. Each gas is one molecule in a box, at the same cutoff. Structures were converged on r²SCAN+rVV10's own forces, to 0.03 eV/Å unless a doubt says otherwise, by our optimiser, in which a learned potential only chooses the next point. Each energy is then a single point with a search for lower electronic states, magnetic ones included. The values in HSE06-D3(BJ), rev-vdW-DF2 and RPBE are such single points on r²SCAN+rVV10's structures, and not those methods' own minima or saddles. RPBE has no dispersion term, so can put a state that dispersion binds, as it does a large adsorbed molecule, far too high.", "search": "Paths were searched with the potential PET-MAD (PET-MAD-S 1.6, learned from r²SCAN without spin), with D3(BJ) added. From 5 choices of reacting atoms it relaxed 80 poses with the bonds half made, tried to climb from 10 of them to saddles, and drove the bonds from 10 other starts, and found 10 paths, repeats included. The choices were of these sorts: end on; side on. One of the lowest paths was then tried in DFT. A lower path, or another reaction altogether, may exist. Any barrier between the gas and the path's start wasn't searched for in DFT. Beside those counts, a second search from 32 new starts, with another learned potential, offered DFT no further path. Paths that begin after some other reaction were refused.", "zero_point_terms": "They are harmonic, from the vibrations of 9 atoms at and around the reacting bonds, with all the others held.", "warnings": "The optimiser's points go through the program's interface for dynamics, which can warn of a trajectory's energy whenever the search jumps to an unrelated structure. A real change of electronic state at a given structure shows against its single point, and is then listed as a doubt."}, "known_errors": ["Where 17 saddles from the same search were set against experiments, mostly for small molecules on silicon and metals, r²SCAN+rVV10's energy from the gas was off by 0.38 eV on average (70% of their mean size), and too low in 16. Against seven measured activation energies of eliminations from silanes, halodisilanes and germanes in the gas, r²SCAN+rVV10 with zero-point terms was off by 0.18 eV on average (8%), and missed our mark on the changes between like reactions (0.28 eV off, or about 100% of their mean size). On those molecules ωB97M-V (7%) and CCSD(T) (5%) met our marks. The highest step of one atom's removal didn't predict the measured activation energies of eight whole etches of Si and SiO₂, and missed our mark. Three of those, all by halogens or their atoms, had a stage for which no path to a stable product was found, and the other five were off by 0.8 eV on average (about 80%).", "In a random 44 steps with a whole barrier, a harder search from another seed moved that by a mean 0.04 eV (3%), and lowered no highest saddle by over 0.05 eV, but in two it found only a barrier 0.3 or 0.5 eV (5 or 48%) higher. Of eight with a partial or stray path, it lowered one by 1.05 eV (75% of those barriers' mean). Of 11 with no barrier, it gave a saddle in one. ", "Energies are electronic ones, extrapolated to no smearing, with no zero-point, thermal or entropy terms and no spin–orbit coupling. They hold for this slab and coverage, and the slab's size wasn't varied for this case.", "Only this bond was searched, so the etchant may react more easily at another. "], "doubts": ["Some of these results are doubtful; see the notes after them."], "reacting_bonds": {"mechanism_searched": "A search for the cleavage of just this bond found no path from the whole etchant and surface. So this one asked only for one F–F bond's parting beside it, and the equation tells what followed.", "how_the_search_began": "end on", "bonds_to_break": ["F161–F162"], "pairs_that_the_search_drew_together": ["C102–F161"]}, "outcome": "No barrier was found along this path. DFT followed it downhill to the reacted state. It starts 0.28 eV below the reactants apart, with the gas's nearest atom 2.4 Å from one of the surface's.", "values": [{"quantity": "barrier from the path's start to its end", "definition": "No saddle was found, in r²SCAN+rVV10. The other methods didn't test that.", "eV": {"r²SCAN+rVV10": 0.0}}, {"quantity": "reaction energy", "definition": "The energy of the path's end less that of the reactants apart. It's negative where the step releases energy. The product is the minimum in which this path ends, and may not be the lowest.", "eV": {"r²SCAN+rVV10": -0.59, "HSE06-D3(BJ)": 0.11, "rev-vdW-DF2": -0.57, "RPBE": -0.27}, "agreement": "The slab's 3 methods with dispersion disagree on the sign, and span 0.70 eV, or 119% of r²SCAN+rVV10's value. RPBE, without dispersion, has the same sign as r²SCAN+rVV10.", "zero_point_term_to_add_eV": {"r²SCAN+rVV10": -0.02}}], "notes": ["HSE06-D3(BJ)'s values are less sure, since the program warned of the path's end (gap may close)."], "states": {"about": "All of these are r²SCAN+rVV10's, unless a key names another method. An atom's number is its place in the cell, and a bonded neighbour is any atom within about 1.3 times the sum of the covalent radii, which at a saddle can be a mere contact. Energies count from the surface before the step, with any arriving gas far away. Stiff vibrations are the harmonic ones above 1300 cm⁻¹, of the atoms around the reacting bonds alone. Atoms' moments are Hirshfeld's. A slab's gap and edges are those of the whole thin slab at its k-points, surface states and underside included, so they aren't the material's own. Those points omit Γ, so they can overstate even the slab's gap, and serve only to compare states. Where a molecule has no bound empty level, its LUMO is a state of its box. The dipole is the whole cell's, and is positive where its positive end is on top.", "in_order": [{"state": "the surface before the step", "is": "a minimum", "stiff_vibrations_per_cm": [1307, 3024, 3029], "bonded_neighbours_Å": {"C102": "C85 1.53, C117 1.54, C113 1.54, C86 1.56"}, "bader_charges_e": {"C102": 0.01}, "gap_eV": {"r²SCAN+rVV10": 4.38, "HSE06-D3(BJ)": 4.72}, "band_edges_from_the_vacuum_eV": {"r²SCAN+rVV10": {"highest_filled": -4.65, "lowest_empty": -0.27}, "HSE06-D3(BJ)": {"highest_filled": -5.1, "lowest_empty": -0.39}}, "dipole_e_Å": 0.0}, {"state": "the arriving gas", "is": "a molecule of F₂", "lengths_Å": {"F161–F162": 1.4}, "bonded_neighbours_Å": {"F161": "F162 1.40", "F162": "F161 1.40"}, "bader_charges_e": {"F161": 0.0, "F162": 0.0}, "homo_lumo_gap_eV": {"r²SCAN+rVV10": 4.73, "HSE06-D3(BJ)": 7.19}}, {"state": "the path's start", "is": "no minimum, but the point from which DFT's free relaxation began, as the potential's search placed it", "energy_eV": -0.28, "lengths_Å": {"F161–F162": 1.58, "C102–F161": 3.85}}, {"state": "the path's end", "is": "a minimum", "energy_eV": -0.59, "lengths_Å": {"F161–F162": 1.96, "C102–F161": 3.31}, "stiff_vibrations_per_cm": [1307, 3045, 3051], "bonded_neighbours_Å": {"C102": "C85 1.53, C117 1.54, C113 1.54, C86 1.56", "F161": "none", "F162": "none"}, "bader_charges_e": {"C102": 0.02, "F161": -0.46, "F162": -0.39, "sum over the atoms from the gas": -0.84}, "moments_muB": {"cell": 0.32, "F162": 0.58, "F161": 0.49}, "gap_eV": {"r²SCAN+rVV10": 0.01, "HSE06-D3(BJ)": 0.25}, "dipole_e_Å": -1.48}]}, "structures": {"about": "Positions in Å of the reacting groups and the atoms that hold them, with the vacuum along +z. The minima and saddles are r²SCAN+rVV10's. The slab is periodic in its plane, so two bonded atoms may be printed a cell apart.", "the path's start": "C85 8.80 7.59 11.30; C86 8.80 10.07 11.49; C102 8.80 8.74 12.31; C113 7.55 8.38 13.12; C117 10.06 8.38 13.12; F161 8.85 9.54 16.07; F162 8.83 10.29 17.46", "the path's end": "C85 8.80 7.58 11.30; C86 8.80 10.07 11.49; C102 8.80 8.74 12.30; C113 7.55 8.38 13.11; C117 10.06 8.38 13.11; F161 8.78 10.08 15.32; F162 8.80 11.99 15.76"}, "notes_on_the_results": {"doubts": ["In the path's end the gas has no covalent bond to the surface, but has taken 0.8 of an electron from it by Bader's charges, and the gap is only 0.01 eV. Semilocal DFT favours such a transfer, so that state is probably too low."]}, "run_times": ["search for the step's paths with the learned potential PET-MAD and D3(BJ), 2 runs (162 atoms): 1,938 to 9,357 s each on 16 vCPUs (AMD EPYC).", "starts for a second search with the learned potential PET-MAD and D3(BJ), 2 runs (162 atoms): 317 to 348 s each on 8 vCPUs (AMD EPYC).", "searches for saddles and their ends with a learned potential, and not DFT, 2 runs (162 atoms): 48 to 337 s each on one shared H100.", "search for the lowest product with the learned potential PET-MAD and D3(BJ) (162 atoms): 292 s on 16 vCPUs (Intel Xeon).", "r²SCAN+rVV10 relaxation, with the learned potential PET-MAD choosing the steps, 4 runs (160 to 162 atoms): 65 to 92 s each on 16 vCPUs (AMD EPYC, AMD EPYC 9755, Intel Xeon).", "r²SCAN+rVV10 single point, with a search for lower electronic states, 8 runs (160 to 162 atoms): 130 to 1,428 s each on 16 vCPUs (AMD EPYC, AMD EPYC 9755, Intel Xeon).", "r²SCAN+rVV10 relaxation of a molecule in the DFT code, with the learned potential PET-MAD choosing the steps (2 atoms): 16 s on 8 vCPUs (AMD EPYC).", "r²SCAN+rVV10 single point of a molecule in the DFT code, with a search for lower electronic states (2 atoms): 18 s on 8 vCPUs (AMD EPYC).", "rev-vdW-DF2 single point of a molecule in the DFT code, with a search for lower electronic states (2 atoms): 8 s on 8 vCPUs (AMD EPYC).", "RPBE single point of a molecule in the DFT code, with a search for lower electronic states (2 atoms): 5 s on 8 vCPUs (AMD EPYC).", "HSE06-D3(BJ) single point of a molecule in the DFT code, with a search for lower electronic states (2 atoms): 14 s on 8 vCPUs (AMD EPYC).", "ωB97M-V single point of a molecule in the DFT code, with a search for lower electronic states (2 atoms): 33 s on 8 vCPUs (AMD EPYC).", "rev-vdW-DF2 single point, with a search for lower electronic states, 5 runs (160 to 162 atoms): 66 to 376 s each on 16 vCPUs (AMD EPYC, AMD EPYC 9755, Intel Xeon).", "RPBE single point, with a search for lower electronic states, 5 runs (160 to 162 atoms): 58 to 271 s each on 16 vCPUs (AMD EPYC, AMD EPYC 9755, Intel Xeon).", "HSE06-D3(BJ) single point, with a search for lower electronic states, 5 runs (160 to 162 atoms): 20 to 28 s each on one H100.", "ωB97M-V single point, with a search for lower electronic states, 3 runs (160 to 162 atoms): 44 to 54 s each on one H100.", "r²SCAN+rVV10 force constants by finite differences in the DFT code, 4 runs (160 to 162 atoms): 567 to 1,948 s each on 16 vCPUs (AMD EPYC, Intel Xeon).", "r²SCAN+rVV10 force constants by finite differences in the DFT code (2 atoms): 20 s on 8 vCPUs (AMD EPYC).", "r²SCAN+rVV10 search for saddles and their ends in the DFT code, with the learned potential PET-MAD choosing the steps, 2 runs (162 atoms): 710 to 742 s each on 16 vCPUs (AMD EPYC).", "search for open lines to the bond with the learned potential PET-MAD and D3(BJ) (162 atoms): 1,570 s on 16 vCPUs (AMD EPYC).", "search for an intact product with the learned potential PET-MAD and D3(BJ) (162 atoms): 523 s on 16 vCPUs (Intel Xeon)."]}